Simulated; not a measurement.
{"step": "CH3I* → CH3* + I*", "face": "NiAl(100)", "about": "Part of a network of reactions for the thermal atomic layer deposition of NiAl on itself. The slab was cut from the crystal at rev-vdW-DF2's lattice (a = 2.881 Å), and is 8.6 Å thick, with its lowest 57% of atoms held and Al outermost. In rev-vdW-DF2 its surface energy is 26% above that of the lowest face that was tried, (110), at chemical potentials midway between those of the film's equilibria with its two neighbouring solids. In rev-vdW-DF2's tests of this slab with Cl, CO and an adatom, a finer k-mesh than the energies' moved an energy of adsorption by up to 0.02 eV (1.4%), a wider cell (where the site was the same) by 0.007 eV (0.4%), and more held layers by 0.03 eV (1.9%), where the percentages are of those energies' mean size.", "method": "Plane-wave PAW DFT in our DFT code. rev-vdW-DF2 made the structures and vibrations, from starts that learned potentials proposed, and r²SCAN+rVV10, optB88-vdW and RPBE are single points on those structures. optB88-vdW is close kin to rev-vdW-DF2, so their agreement shows little, and RPBE has no dispersion, so it binds large fragments too weakly. A star marks what is adsorbed. Each fragment is alone in its cell on a clean face, where a film that grows is crowded and rough. Energies are electronic, with no zero-point energy unless they say so. The slab is Al48Ni36, with its lowest 48 atoms held, in a cell of 1.00 nm² by 27.5 Å, with a dipole correction. Its k-mesh is 2×2 shifted for structures and 3×3 shifted for energies, which are extrapolated from a Gaussian smearing of 0.2 eV. Each energy had a search for lower electronic states. rev-vdW-DF2's also tested for a magnet, and the other methods have spin only where it found one. Wavenumbers are with the slab held still, so by the reduced mass the stretch of a bond to one of its atoms is too low, by up to about half where that atom is much the lighter. Reactants and products are each at their lowest found, and apart, from runs that aren't among those timed here. Free molecules and solids were relaxed in rev-vdW-DF2 too, in cells and meshes of their own, and each method has one cutoff for them and the slab. Atoms count as bonded within 1.22 times the sum of their covalent radii plus 0.1 Å, and hollows of different stacking aren't told apart.", "search": "The learned potential PET-MAD began 18 scans and 40 guesses with the bonds half made, and refined the lowest, which it also tried at 24 other places. Another learned potential climbed from 32 copies of the lowest tops. DFT tried 3 of the lowest paths, and a lower one may exist. Moves between sites and conformers are taken to be faster than the step. One calculator jumped between all these structures, which is the likely cause of any warning on its trajectory's energy.", "known_errors": ["Against 15 barriers of small molecules on Ru, Rh, Ir and NiAl, derived from measurements (three are those of functionals that match molecular beams, one of them RPBE), the mean absolute error was 0.41 eV (46% of the mean size) in rev-vdW-DF2, 0.50 (55%) in r²SCAN+rVV10, 0.35 (39%) in optB88-vdW and 0.16 (18%) in RPBE. On average rev-vdW-DF2 put the 7 from the gas 0.56 eV (77%) too low, the 5 splittings on the surface 0.29 eV (31%) too low and the 3 recombinations 0.28 eV (22%) too high. In rev-vdW-DF2, 29 differences between them of over 0.2 eV (0.87 on average) were 58% off, and 86% had the right sign. So rev-vdW-DF2 missed our pass mark (0.2 eV and 25%, with differences under 50% off and 85% right in sign). RPBE met it. Trends between faces are barely tested. No measured case had a halogen, a precursor or a large ligand, or was on Mo or a silicide.", "A random 162 steps were searched again on PET-MAD alone, about three times as hard and from another seed. In rev-vdW-DF2 its top was over 0.1 eV lower (about 14% of a typical barrier) in 24, and that much higher in 11. Only 10 of the lower ones were converged saddles that lead to the products, and those were at most 0.5 eV lower.", "As a test of the program alone, VASP made r²SCAN+rVV10 single points on the same structures for 1099 steps of smaller fragments without spin. Its barriers differed from our DFT code's by a mean 0.004 eV (0.6% of their mean size), and by at most 0.03."], "outcome": "The top is a saddle that was converged on DFT's forces, with a negative curvature along its mode. DFT relaxations from its two sides gave the structures before and after it. Those could stop at 0.05 eV/Å, so either may be a shelf and no true minimum.", "top_above_the_reactants_eV": {"rev-vdW-DF2": 0.27, "r²SCAN+rVV10": 0.28, "optB88-vdW": 0.26, "RPBE": 0.4, "range": "0.14 eV, 46% of their mean size (0.02 eV without RPBE)"}, "top_above_the_free_molecule_eV": {"rev-vdW-DF2": -0.47, "r²SCAN+rVV10": -0.47, "optB88-vdW": -0.51, "RPBE": 0.18, "range": "0.69 eV, 169% of their mean size (0.04 eV without RPBE)", "signs": "differ, but only by RPBE's"}, "reaction_energy_eV": {"rev-vdW-DF2": -2.38, "r²SCAN+rVV10": -2.62, "optB88-vdW": -2.44, "RPBE": -2.28, "range": "0.34 eV, 14% of their mean size (0.24 eV without RPBE)", "signs": "agree"}, "rates": {"about": "By transition-state theory, at kT/h over the highest in free energy of the top and the two sides, with no tunnelling, diffusion or count of equivalent paths. Where two fragments meet, a constant is per site, and is to be multiplied by both coverages. The adsorbate's atoms vibrate harmonically on a rigid slab, with imaginary modes and those under 50 cm⁻¹ raised to that, which understates the entropy of what is loosely bound.", "°C": [200, 300, 400], "forward": {"rev-vdW-DF2_zero_point_change_to_the_top_eV": -0.06, "rev-vdW-DF2_prefactor_over_the_top_at_300_°C_per_s": "1.8e+12", "log10_rate_constant_per_s": {"rev-vdW-DF2": [10.0, 10.4, 10.7], "r²SCAN+rVV10": [9.8, 10.3, 10.6], "optB88-vdW": [10.1, 10.5, 10.8], "RPBE": [8.5, 9.2, 9.7], "range": [1.6, 1.3, 1.1], "range_without_RPBE": [0.3, 0.2, 0.2]}}, "backward": {"rev-vdW-DF2_zero_point_change_to_the_top_eV": -0.03, "rev-vdW-DF2_prefactor_over_the_top_at_300_°C_per_s": "2.7e+12", "log10_rate_constant_per_s": {"rev-vdW-DF2": [-15.5, -10.6, -7.1], "r²SCAN+rVV10": [-18.2, -12.8, -9.0], "optB88-vdW": [-16.0, -11.0, -7.5], "RPBE": [-15.8, -10.8, -7.4], "range": [2.7, 2.2, 1.9], "range_without_RPBE": [2.7, 2.2, 1.9]}}, "from_the_gas": {"about": "Of an ideal gas that is trapped at every collision, and then either leaves or takes this step, on 15 sites a nm².", "collisions_per_site_and_s_at_10_Pa": [6800.0, 6200.0, 5700.0], "log10_chance_per_collision": {"rev-vdW-DF2": [0.0, 0.0, 0.0], "r²SCAN+rVV10": [0.0, 0.0, 0.0], "optB88-vdW": [0.0, 0.0, 0.0], "RPBE": [-4.5, -4.1, -3.7], "range": [4.5, 4.1, 3.7], "range_without_RPBE": [0.0, 0.0, 0.0]}}}, "in_rev-vdW-DF2": {"apart": {"CH3I*": "I to 1 Al", "CH3*": "C to 1 Al", "I*": "I to 2 Al"}, "along_the_path": {"before": {"eV_against_the_top_on_the_structures_mesh": -0.3, "parting_C1–I5_Å": 2.25, "bonded": "I to 1 Al"}, "top": {"eV_against_the_top_on_the_structures_mesh": 0.0, "parting_C1–I5_Å": 2.61, "bonded": "I to 1 Al"}, "after": {"eV_against_the_top_on_the_structures_mesh": -2.59, "parting_C1–I5_Å": 4.26, "bonded": "C to 1 Al; I to 2 Al"}}, "at_the_top": {"bonds_to_the_slab_Å": {"I5–Al(s)": [2.66]}, "own_bonds_Å": {"C1–H2": 1.09, "C1–H3": 1.09, "C1–H4": 1.09, "C1–I5": 2.61}, "bader_charge_e": -0.63, "bader_charges_e": {"C1": -0.22, "H2": 0.0, "H3": 0.0, "H4": 0.04, "I5": -0.46}, "work_function_eV": {"clean": 4.22, "with_it": 4.15}, "largest_move_of_a_slab_atom_Å": 0.07, "wavenumbers_cm-1": "265i 32 33 89 108 171 175 535 653 792 1344 1373 2950 3113 3125", "structure_Å": "C1 0.00 0.00 2.87; H2 -0.74 0.59 2.32; H3 0.82 -0.45 2.31; H4 0.25 0.36 3.87; I5 -1.43 -2.16 2.54; Al(s) -1.06 -1.60 -0.03"}}, "notes": ["No barrier was sought between the gas and its adsorbed state."], "run_times": ["a search for a fragment's poses with the learned potential PET-MAD (89 atoms): 189 s on 16 vCPUs (Intel Xeon).", "a search for a step's saddles with the learned potential PET-MAD (89 atoms): 1,341 s on 16 vCPUs (Intel Xeon).", "rev-vdW-DF2 search for a saddle and its ends in our DFT code, with the learned potential PET-MAD choosing the steps, 2 runs (89 atoms): 564 to 843 s each on 16 vCPUs (AMD EPYC, Intel Xeon).", "rev-vdW-DF2 relaxation of a slab in our DFT code (84 atoms): 53 s on 16 vCPUs (Intel Xeon).", "rev-vdW-DF2 single point on a slab in our DFT code, with a search for lower electronic states, 3 runs (84 to 89 atoms): 37 to 256 s each on 16 vCPUs (AMD EPYC, Intel Xeon).", "r²SCAN+rVV10 single point on a slab in our DFT code, with a search for lower electronic states, 2 runs (84 to 89 atoms): 130 to 156 s each on 16 vCPUs (AMD EPYC).", "optB88-vdW single point on a slab in our DFT code, with a search for lower electronic states, 2 runs (84 to 89 atoms): 73 to 104 s each on 16 vCPUs (Intel Xeon).", "RPBE single point on a slab in our DFT code, with a search for lower electronic states, 2 runs (84 to 89 atoms): 44 to 52 s each on 16 vCPUs (Intel Xeon).", "searches for saddles and their ends with a learned potential, and not DFT (89 atoms): 21 s on one shared H100.", "rev-vdW-DF2 force constants of an adsorbate by finite differences in our DFT code (89 atoms): 385 s on 16 vCPUs (AMD EPYC)."]}